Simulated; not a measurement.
{"formula": "Ca4BiAsO", "space_group": "I4mm", "property": "lattice thermal conductivity", "of": {"temperature_K": 600}, "method": {"name": "the phonons' Boltzmann equation with three-phonon, four-phonon and isotope scattering, and wave-like tunnelling between branches, on forces from r²SCAN", "program": "The DFT code, phono3py 4.13 and FourPhonon 1.3, with our own scripts for the force constants", "known_error": "In our test of r²SCAN near 300 K on 7 crystals with such strongly damped phonons, it was typically a factor of 1.4 from the measured value, and mostly too low."}, "notes": ["Bi and As are ordered here on sites with like surroundings, over which a real sample may mix them at random. The conductivity is the ordered model's. Scattering by disorder is left out, so the disordered alloy's may be several times lower, above all where it mixes unlike masses.", "The conductivity is a mean over directions, for the perfect lattice as it is at 0 K, whether or not that survives to this temperature.", "The force constants were fitted to the forces in 148 randomly displaced supercells, with Born charges found by perturbation theory with r²SCAN.", "The strongest bonds set the cubic forces' share, which says little of a loosely held atom.", "The carriers' medians are weighted by the heat that each mode carries, and that of the free path needn't be the product of the other two. These medians follow whichever modes still carry the heat, so more scattering can raise them.", "Branches are counted from the lowest at each wavevector.", "The phonons' mesh has 1,350 wavevectors, and a listed mode's share of the heat is that of all its equivalent wavevectors together. The modes nearest Γ also stand for the longer waves that the mesh misses, so their shares, and those of the lowest frequencies, depend on the mesh.", "Tunnelling between branches is in the conductivity, and is left out of the shares of the heat and of the medians.", "An element's sites are numbered in the order in which the structure lists them.", "Wavevectors q are in the reciprocal axes of the conventional cell.", "The vibrations are calculated without spin–orbit coupling, which can shift them with such heavy atoms.", "The remaining notes are on the crystal's structure and ground state.", "Without spin–orbit coupling, the gap in r²SCAN of a compound of Pb, Bi or Po can be far wider than the real one, as it is in PbTe and Bi₂Te₃.", "With spin–orbit coupling a gap in r²SCAN is usually too narrow, so it needn't be nearer the real one than the gap without."], "caution": "Some of these results are doubtful; see the notes after them.", "structure": {"cell": {"a": 4.613, "c": 16.346}, "sites": [["Ca", "2a", 0, 0, 0], ["Ca", "2a", 0, 0, 0.348], ["Ca", "4b", 0, 0.5, 0.1556], ["Bi", "2a", 0, 0, 0.8023], ["As", "2a", 0, 0, 0.5283], ["O", "2a", 0, 0, 0.142]], "relaxed_in": "r²SCAN", "starting_structure": "a calculated one from the Open Quantum Materials Database"}, "values": {"conductivity_W_per_m_K": 1.5, "conductivity_by_axis_W_per_m_K": {"a": 1.7, "b": 1.7, "c": 1.1}, "isotopically_pure_conductivity_W_per_m_K": 1.5, "conductivity_in_100_nm_grains_W_per_m_K": 1.2, "conductivity_by_axis_within_one_100_nm_grain_W_per_m_K": {"a": 1.4, "b": 1.4, "c": 0.83}, "frequency_below_which_heat_is_carried_in_100_nm_grains_cm-1": {"50%": 54, "90%": 257}, "percent_of_heat_by_the_lowest_three_branches_in_100_nm_grains": 64, "lattice_thermal_diffusivity_mm2_per_s": 0.92, "isochoric_heat_capacity_MJ_per_m3_K": 1.63, "heat_carriers": {"median_free_path_nm": 17, "median_speed_km_per_s": 2.4, "median_lifetime_ps": 6.3, "percent_of_heat_capacity_that_carries_half_the_heat": 0.82}, "frequency_below_which_heat_is_carried_cm-1": {"50%": 44, "90%": 230}, "percent_of_heat_by_frequency_cm-1": {"0 to 50": 55, "50 to 100": 19, "100 to 150": 5, "150 to 200": 7, "200 to 250": 6, "250 to 300": 3, "300 to 350": 3, "over 350": 3}, "percent_of_heat_by_branch": {"1": 26, "2": 21, "3": 24, "4": 1, "5": 1, "6": 1, "7 to 21": 26}, "modes_that_carry_the_most_heat": [{"branch": 1, "at": "q = (1/15, 0, 0)", "equivalent_wavevectors": 4, "frequency_cm-1": 14, "speed_km_per_s": 2.8, "lifetime_ps": 66, "percent_of_heat": 4.3}, {"branch": 3, "at": "q = (1/15, 0, 0)", "equivalent_wavevectors": 4, "frequency_cm-1": 23, "speed_km_per_s": 4.6, "lifetime_ps": 24, "percent_of_heat": 4.3}, {"branch": 3, "at": "q = (1/15, 0, 1/3)", "equivalent_wavevectors": 8, "frequency_cm-1": 37, "speed_km_per_s": 4.1, "lifetime_ps": 11, "percent_of_heat": 3.7}, {"branch": 2, "at": "q = (1/15, 0, 1/3)", "equivalent_wavevectors": 8, "frequency_cm-1": 24, "speed_km_per_s": 2.7, "lifetime_ps": 20, "percent_of_heat": 2.8}, {"branch": 3, "at": "q = (1/15, 1/15, 1/3)", "equivalent_wavevectors": 8, "frequency_cm-1": 42, "speed_km_per_s": 3.9, "lifetime_ps": 9.0, "percent_of_heat": 2.2}, {"branch": 3, "at": "q = (1/15, 1/15, 0)", "equivalent_wavevectors": 4, "frequency_cm-1": 33, "speed_km_per_s": 4.3, "lifetime_ps": 15, "percent_of_heat": 2.1}, {"branch": 1, "at": "q = (1/15, 1/15, 0)", "equivalent_wavevectors": 4, "frequency_cm-1": 19, "speed_km_per_s": 2.7, "lifetime_ps": 34, "percent_of_heat": 1.9}, {"branch": 1, "at": "q = (1/15, 0, 1/3)", "equivalent_wavevectors": 8, "frequency_cm-1": 23, "speed_km_per_s": 2.7, "lifetime_ps": 14, "percent_of_heat": 1.9}], "heat_capacity_weighted_anharmonic_linewidth_percent_of_frequency": 5.8, "that_linewidth_without_four_phonon_scattering_percent": 3.2, "cubic_forces_at_classical_thermal_displacements_percent_of_harmonic": 23, "four_phonon_percent_of_heat_carrying_phonons_scattering": 12, "tunnelling_percent_of_conductivity": 14}, "ground_state": {"method": "r²SCAN", "program": "dft", "energy_above_hull_meV_per_atom": 2, "magnetic_order": "none"}, "notes_on_the_results": {"notes": ["The conductivity would be 16% higher without four-phonon scattering, and 1% lower in the relaxation-time approximation.", "Our own correction for the longest sound waves, which phono3py's mesh samples poorly, gives 11% of the conductivity.", "The grains' walls are taken to scatter every phonon. The conductivity in grains includes 0.21 W/(m K) of tunnelling, which was calculated again with the walls' scattering added to the modes' widths. The values by axis within one grain include tunnelling.", "Tunnelling isn't calculated again for the mean values without four-phonon scattering and with one isotope of each element, but is held at 0.21 W/(m K).", "By the fitted force constants, the lowest optical mode at Γ is 76 cm⁻¹, moving the atoms mostly perpendicular to c, with 45% of its kinetic energy on Bi, 32% on As and 21% on Ca (10% on Ca3); and the lowest mode of the waves that double the cell, at the zone-boundary point q = (0, 0, 1), is 41 cm⁻¹, moving the atoms mostly perpendicular to c, with 66% of its kinetic energy on Bi and 21% on Ca (14% on Ca3). A mode can be low because its atoms are heavy, so these shares needn't show which atom is held most loosely.", "At 600 K its phonons are strongly damped. Heat then also shifts their frequencies, which is left out, and can change the value by a third or more.", "A separate calculation of its harmonic spectrum, by frozen waves, found no imaginary mode at its own wavevectors."]}, "run_times": {"this_property": ["Drawing of randomly displaced supercells: 1 s on 4 vCPUs (AMD EPYC).", "r²SCAN single point, 142 runs: from 15 s (21 atoms, 12 k-points) to 36 s (35 atoms, 8 k-points) on 4 vCPUs (AMD EPYC), summing to 59 min.", "r²SCAN single point, 10 runs: from 9 s (35 atoms, 12 k-points) to 17 s (35 atoms, 3×3×3 k-mesh) on 16 vCPUs (AMD EPYC), summing to 2.3 min.", "r²SCAN DFPT permittivity and Born charges with their ground state (7 atoms, 100 k-points, 600-point k-mesh for the density and further k-points of its own for the field's response): 2.2 min on 4 vCPUs (AMD EPYC).", "phono3py and FourPhonon, phonon Boltzmann transport with three-phonon scattering and randomly sampled four-phonon processes, after a fit of force constants to given forces (7 atoms, 1,350 three-phonon q-points): 3.2 min on 16 vCPUs (AMD EPYC).", "Together these used 5.6 vCPU-hours."]}}